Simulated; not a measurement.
{"formula": "Na2Co(H2P2O7)2·4H2O", "space_group": "P2_1/m", "property": "orbital make-up of the electronic states", "method": {"name": "r²SCAN+U+rVV10 (U = 2.3 eV on Co), with Löwdin's projections of the states", "program": "our DFT code", "known_error": "In our tests on eleven compounds of Cr to Ni, VASP's U, which acts on other orbitals than our DFT code's, gave the d states 1 to 9 points more of the valence edge, in one made the lowest empty state another band's, and moved the d states' centre up by up to 0.4 eV and the anion's p down by up to 0.6 in the five where those were compared, while another choice of orbitals often changes a share by 10 to 60% of itself."}, "notes": ["Our DFT code projects the states on free atoms' orbitals, made orthogonal by Löwdin's method, and our own script averages over energy, so counts and shares are approximate.", "A shell's centre is the mean energy of the middle 80% of its filled states, over all its element's atoms, and its marks are the means around their 10% and 90% points. Its count includes its share of the bonds, so a formally empty shell has one too.", "What a shell has below the lowest energy that is counted, as in the 2s bands of N, O and F, is left out, so its count can be short.", "Energies are from the valence-band top, and states are counted down to −12 eV. A shell may have gaps between its marks, so its centre is a mean and needn't be a level. Weight in a distant band can pull a mark far out, and the centre too.", "The U lowers the filled states of the shell that it acts on and raises the empty ones, so these figures depend on its size.", "The shares of the highest filled and the lowest empty state are means over any states that are degenerate with them. Those within 0.3 eV can differ, since a flatter band nearby can outweigh that state.", "The rest of the states lies in shells that aren't named, such as most elements' outer s, or in no orbital, as between the atoms. Most metals' empty p shells aren't projected on, so their neighbours' counts and shares take in part of that weight.", "The remaining notes are on the crystal's structure and ground state.", "In our tests on oxides, the gap in r²SCAN with a U missed measured ones by 0.5 eV on average, and was about as often too wide as too narrow.", "r²SCAN+U+rVV10 can choose the wrong magnetic order, or give one to a crystal that really has none."], "caution": "The crystal's structure or ground state is in some doubt; see the notes after the results.", "structure": {"cell": {"a": 7.82, "b": 11.445, "c": 8.977, "beta": 112}, "sites": [["Na", "2e", 0.0172, 0.25, 0.0466], ["Na", "2e", 0.7553, 0.25, 0.5901], ["Co", "2e", 0.473, 0.25, 0.2372], ["H", "2e", 0.0821, 0.25, 0.391], ["H", "2e", 0.8725, 0.25, 0.3073], ["H", "4f", 0.1092, 0.1813, 0.785], ["H", "4f", 0.1591, 0.5194, 0.8368], ["H", "4f", 0.2532, 0.5024, 0.3769], ["H", "4f", 0.3777, 0.181, 0.4853], ["H", "4f", 0.3753, 0.6828, 0.9731], ["P", "4f", 0.3017, 0.5107, 0.1489], ["P", "4f", 0.2991, 0.501, 0.6682], ["O", "2e", 0.0393, 0.25, 0.7913], ["O", "2e", 0.4362, 0.25, 0.4579], ["O", "2e", 0.5557, 0.25, 0.0418], ["O", "2e", 0.985, 0.25, 0.2863], ["O", "4f", 0.1486, 0.0279, 0.7381], ["O", "4f", 0.201, 0.583, 1.002], ["O", "4f", 0.2587, 0.561, 0.2932], ["O", "4f", 0.2634, 0.0729, 0.5213], ["O", "4f", 0.2785, 0.1196, 0.1359], ["O", "4f", 0.3164, 0.6297, 0.6441], ["O", "4f", 0.4842, 0.0424, 0.8104]], "relaxed_in": "r²SCAN+U+rVV10 (U = 2.3 eV on Co)", "starting_structure": "a calculated one from the Materials Project"}, "values": {"filled_shells": {"Co 3d": {"electrons_per_atom": 7.2, "centre_eV": -1.93, "lower_mark_eV": -5.1, "upper_mark_eV": 0.0}, "H 1s": {"electrons_per_atom": 0.4, "centre_eV": -7.59, "lower_mark_eV": -9.4, "upper_mark_eV": -4.7}, "P 3p": {"electrons_per_atom": 1.1, "centre_eV": -6.25, "lower_mark_eV": -9.8, "upper_mark_eV": -3.1}, "O 2p": {"electrons_per_atom": 5.0, "centre_eV": -3.89, "lower_mark_eV": -8.0, "upper_mark_eV": -1.5}}, "shares_within_0.3_eV_of_the_valence_band_top_percent": {"Co 3d": 84, "O 2p": 14, "the rest": 1}, "shares_within_0.3_eV_of_the_conduction_band_bottom_percent": {"Co 3d": 95, "O 2p": 3, "P 3p": 1, "the rest": 1}, "shares_of_the_highest_filled_state_percent": {"Co 3d": 86, "O 2p": 12, "the rest": 2}, "shares_of_the_lowest_empty_state_percent": {"Co 3d": 95, "O 2p": 3, "P 3p": 1, "the rest": 1}}, "ground_state": {"method": "r²SCAN+U+rVV10", "program": "our DFT code", "energy_above_hull_meV_per_atom": 16, "magnetic_order": "antiferromagnetic", "kind_of_order_is_decided_in_this_method": false}, "notes_on_the_results": {"notes": ["The remaining notes are on the crystal's structure and ground state.", "The magnetic order is undecided, since the lowest states are too close to rank with confidence. The spins lie 7.2 Å or more apart and hardly couple, so they would be paramagnetic at all but the lowest temperatures.", "The electrons with a U may settle in several states, and this is the lowest that a search found in this cell."]}, "run_times": {"this_property": ["Our DFT code, r²SCAN+U+rVV10 single point with density of states (74 atoms, 36 k-points, 280-point k-mesh for the density of states, spin-polarised): 12 min on 16 vCPUs (AMD EPYC)."]}}